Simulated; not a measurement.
{"formula": "Sr(AsF6)2", "space_group": "Pm-3m", "property": "effective masses", "method": {"name": "r²SCAN without spin–orbit coupling or phonons, as the bare bands' conductivity masses, averaged over each edge's carriers at 300 K", "program": "The DFT code and BoltzTraP2 26.3.1", "known_error": "We have no test on bands as narrow as its holes', whose masses depend strongly on the functional, and whose real carriers often hop as small polarons, while in our tests the electrons' masses of 12 semiconductors were 8% off HSE06's."}, "notes": ["The distance to the next band is the least at one k-point, among the states within 0.1 eV of the edge.", "A density-of-states mass gives the effective density of states at 300 K, and can lie under the conductivity mass where a band isn't parabolic.", "The remaining notes are on the crystal's structure and ground state.", "The gap of a halide in r²SCAN is typically 25 to 35% too narrow, by our tests."], "values": {"electron_mass_mₑ": 0.84, "electron_density_of_states_mass_mₑ": 0.81, "effective_density_of_conduction_states_at_300_K_per_cm3": 1.8e+19, "conduction_bottom_at": "Γ", "distance_to_the_next_conduction_band_eV": 0.84, "hole_mass_mₑ": 6.5, "hole_density_of_states_mass_mₑ": 4.3, "effective_density_of_valence_states_at_300_K_per_cm3": 2.2e+20, "valence_top_at": "Γ", "distance_to_the_next_valence_band_eV": 0.06}, "structure": {"cell": {"a": 9.844}, "sites": [["Sr", "1a", 0, 0, 0], ["Sr", "3d", 0.5, 0, 0], ["As", "8g", 0.2521, 0.2521, 0.2521], ["F", "24m", 0.1288, 0.1288, 0.3034], ["F", "24m", 0.3639, 0.3639, 0.184]], "relaxed_in": "r²SCAN", "starting_structure": "a calculated one from the Materials Project"}, "ground_state": {"method": "r²SCAN", "program": "dft", "energy_above_hull_meV_per_atom": 93, "magnetic_order": "none"}, "notes_on_the_results": {"notes": ["The remaining notes are on the crystal's structure and ground state.", "The crystal lies 93 meV per atom above another structure of this formula, one built by analogy with a form of MnAs₂F₁₂, in space group I-42d."]}, "run_times": {"this_property": ["r²SCAN single point with band energies, 5 runs (60 atoms, 3×3×3 k-mesh): from 9 s (bands at 8 k-points) to 4.5 min (bands at 320 k-points) on 16 vCPUs, summing to 8.9 min.", "BoltzTraP2, band interpolation and Boltzmann transport (60 atoms, 22 bands, 58 irreducible k-points): 6 s on 4 vCPUs (Intel Xeon).", "Together these used 2.4 vCPU-hours."]}}